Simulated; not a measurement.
{"formula": "TlSr2AcS4", "space_group": "P2/m", "property": "spin–orbit splittings at the band edges", "method": {"name": "r²SCAN with spin–orbit coupling", "program": "dft", "known_error": "In our tests on 11 semiconductors with no atom heavier than tellurium, r²SCAN's split-off energies were typically 5% under the measured ones (in Carrier and Wei, arXiv:cond-mat/0403409), while its gaps are usually too narrow, and its spin splittings have had only one test against measurement (Sakano et al., arXiv:1205.3005)."}, "notes": ["The bands, and so the gap, were made self-consistent with spin–orbit coupling, with no atom moved.", "The crystal has an inversion, which with time reversal keeps every level twofold, so no band's spins are split.", "Coordinates of k are in the reciprocal axes of the conventional cell.", "The remaining notes are on the crystal's structure and ground state.", "Without spin–orbit coupling, a narrow gap in r²SCAN+rVV10 of a compound of Sb, Te, Hg or Tl can be too wide as well as too narrow."], "values": {"r²SCAN_gap_without_the_coupling_eV": 1.17, "r²SCAN_gap_with_the_coupling_eV": 1.17, "valence_top_at": "zone-boundary point k = (0, 0, 0.5)", "conduction_bottom_at": "Γ", "valence_spin_splitting_meV": 0, "valence_spin_splitting_coefficient_α_eV_Å": 0, "conduction_spin_splitting_meV": 0, "conduction_spin_splitting_coefficient_α_eV_Å": 0}, "structure": {"cell": {"a": 7.45, "b": 4.332, "c": 7.486, "beta": 108.67}, "sites": [["Tl", "1a", 0, 0, 0], ["Sr", "1e", 0.5, 0.5, 0], ["Sr", "1g", 0.5, 0, 0.5], ["Ac", "1f", 0, 0.5, 0.5], ["S", "2m", 0.2528, 0, 0.739], ["S", "2n", 0.2641, 0.5, 0.2715]], "relaxed_in": "r²SCAN+rVV10", "starting_structure": "a calculated one from the Alexandria database"}, "ground_state": {"method": "r²SCAN+rVV10", "program": "dft", "energy_above_hull_meV_per_atom": 73, "magnetic_order": "none"}, "notes_on_the_results": {"notes": ["Without the coupling, neither edge is a threefold level that lies clear of the other bands, so no split-off energy is given."]}, "run_times": {"this_property": ["r²SCAN single point, 2 runs (8 atoms): 9 s (48 k-points) and 17 s (168 k-points) on 4 vCPUs (Intel Xeon).", "r²SCAN single point with band energies, 5 runs (8 atoms, 48 k-points): from 10 s (bands at 10 k-points) to 25 s (bands at 109 k-points) on 4 vCPUs (Intel Xeon), summing to 85 s.", "r²SCAN+SOC single point with band energies (8 atoms, 48 k-points, with a search for the band edges over many further k-points): 3.0 min on 16 vCPUs (Intel Xeon).", "Together these used 56 vCPU-minutes."]}}